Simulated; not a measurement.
{"material": "amorphous Sc₀.₈Pr₀.₂O₁.₅ on GaN", "family": "amorphous insulators on GaN and silicon carbide", "design": {"channel": "GaN", "host": "Sc", "guest": "Pr", "share": 0.2, "nitrogen": 0}, "what": "one periodic stack of amorphous Sc₀.₈Pr₀.₂O₁.₅ and GaN(0001), with two interfaces", "formula": "Ga120Pr9Sc35H18N120O75", "method": "Quenched from the melt with the learned potential PET-MAD, and partly relaxed in r²SCAN (our DFT code) with the channel's inner planes held. The barriers use this stack's line-up, HSE06 edges for the channel, and dielectric-dependent PBE0 edges for the vibrating glass. The channel is two mirrored halves, whose backs are capped with hydrogen and face each other across a gap.", "check_against_measurements": {"summary": "Barriers for holes were compared with 18 photoemission values from three groups, mostly of simple oxides on GaN. A change of insulator within one group's values was 0.63 eV off, against 1.03 eV for predicting no change, but among the metal oxides alone it was hardly better than predicting no change. Barriers for electrons failed the same check (1.6 eV off, no better than no change), and oxynitrides, the interface's own dipole and the other properties are unchecked.", "properties": {"barrier for holes": {"bar": "missed, with an error in a change of 0.63 eV, where 0.5 was allowed and predicting no change gives 1.03", "least_change_taken_as_resolved": "0.65 eV"}}, "failed": {"barrier for electrons": "an error in a change of 1.63 eV, against a bar of 0.50 and 1.60 for predicting no change"}}, "known_limit": "Against 12 measured cases on GaN and SiC, ten of this method's conduction edges were within about 0.8 eV, as often high as low. MgO's was about 3 eV too low, and that of an oxide of Al and Ti 1.5 eV too high. So a change in the barrier for electrons between insulators was no better than predicting none. Where our DFT code holds a lanthanide's 4f shell in the core, it uses pslibrary's PAW files with an added f projector. That projector was set by agreement with VASP, so a repeat in VASP isn't wholly independent.", "caveats": ["The learned potential treated Pr as La. DFT has Pr with its 4f shell in the core, so the edges leave out any 4f levels.", "By our own rule, a cell is partly crystallised if its cations' strongest Bragg peak is over half a perfect crystal's. Glassy ones have 0.15 to 0.4 of it, and some lie between.", "The hybrid's gaps of these glasses can miss those of real films by about 2 eV either way. Silica's is 9.9 eV against a measured 8.9 (Afanas'ev and Stesmans, 2000), and MgO's barriers on GaN are 2.3 eV for holes and 0.1 for electrons, against a measured 1.2 and 2.8 (Supardan and colleagues, 2019)."], "quench_ps": 13.8, "partly_crystallised": false, "strongest_bragg_peak_of_the_cations": 0.412, "barriers_ev": {"electrons": 1.57, "holes": 0.984}, "r2scan_gap_at_one_k_point_ev": 2.43, "largest_force_left_ev_angstrom": 0.053, "structure_from_learned_potential": {"lattice_angstrom": [[9.567, 5.524, 0.0], [-9.567, 5.524, 0.0], [0.0, 0.0, 47.01]], "sites_fractional": [["Ga", 0.0014, 0.5001, 0.5955], ["Ga", 0.1665, 0.8325, 0.5978], ["Ga", 0.0001, 0.9994, 0.5973], ["Ga", 0.167, 0.3318, 0.5968], ["Ga", 0.3313, 0.6649, 0.5972], ["Ga", 0.3331, 0.165, 0.5961], ["Ga", 0.4992, 0.4995, 0.596], ["Ga", 0.6665, 0.8329, 0.5959], ["Ga", 0.4997, 0.9998, 0.5972], ["Ga", 0.6668, 0.3318, 0.5958], ["Ga", 0.8329, 0.6666, 0.5957], ["Ga", 0.8325, 0.1642, 0.5967], ["N", 0.1671, 0.6671, 0.583], ["N", 0.3334, 0.9986, 0.5832], ["N", 0.167, 0.1659, 0.5831], ["N", 0.3322, 0.4993, 0.5831], ["N", 0.4985, 0.8323, 0.5836], ["N", 0.4999, 0.3325, 0.583], ["N", 0.6652, 0.6662, 0.5825], ["N", 0.8333, 0.999, 0.5829], ["N", 0.6664, 0.1645, 0.583], ["N", 0.8336, 0.4987, 0.5826], ["N", 0.0011, 0.8336, 0.5835], ["N", 0.9996, 0.3311, 0.5833], ["Ga", 0.167, 0.6672, 0.5416], ["Ga", 0.3332, 0.9996, 0.5417], ["Ga", 0.1666, 0.1666, 0.5416], ["Ga", 0.3331, 0.5001, 0.5416], ["Ga", 0.4996, 0.8332, 0.5418], ["Ga", 0.4999, 0.3332, 0.5414], ["Ga", 0.6665, 0.6667, 0.5413], ["Ga", 0.8336, 1.0, 0.5416], ["Ga", 0.6666, 0.1661, 0.5415], ["Ga", 0.8334, 0.4997, 0.5413], ["Ga", 0.0006, 0.8337, 0.5419], ["Ga", 0.0001, 0.3329, 0.5416], ["N", 0.0, 0.5, 0.528], ["N", 0.1667, 0.8333, 0.528], ["N", 0.0, 0.0, 0.528], ["N", 0.1667, 0.3333, 0.528], ["N", 0.3333, 0.6667, 0.528], ["N", 0.3333, 0.1667, 0.528], ["N", 0.5, 0.5, 0.528], ["N", 0.6667, 0.8333, 0.528], ["N", 0.5, 0.0, 0.528], ["N", 0.6667, 0.3333, 0.528], ["N", 0.8333, 0.6667, 0.528], ["N", 0.8333, 0.1667, 0.528], ["Ga", 0.0, 0.5, 0.4863], ["Ga", 0.1667, 0.8333, 0.4863], ["Ga", 0.0, 0.0, 0.4863], ["Ga", 0.1667, 0.3333, 0.4863], ["Ga", 0.3333, 0.6667, 0.4863], ["Ga", 0.3333, 0.1667, 0.4863], ["Ga", 0.5, 0.5, 0.4863], ["Ga", 0.6667, 0.8333, 0.4863], ["Ga", 0.5, 0.0, 0.4863], ["Ga", 0.6667, 0.3333, 0.4863], ["Ga", 0.8333, 0.6667, 0.4863], ["Ga", 0.8333, 0.1667, 0.4863], ["N", 0.1667, 0.6667, 0.4727], ["N", 0.3333, 1.0, 0.4727], ["N", 0.1667, 0.1667, 0.4727], ["N", 0.3333, 0.5, 0.4727], ["N", 0.5, 0.8333, 0.4727], ["N", 0.5, 0.3333, 0.4727], ["N", 0.6667, 0.6667, 0.4727], ["N", 0.8333, 1.0, 0.4727], ["N", 0.6667, 0.1667, 0.4727], ["N", 0.8333, 0.5, 0.4727], ["N", 0.0, 0.8333, 0.4727], ["N", 1.0, 0.3333, 0.4727], ["Ga", 0.1667, 0.6667, 0.4311], ["Ga", 0.3333, 1.0, 0.4311], ["Ga", 0.1667, 0.1667, 0.4311], ["Ga", 0.3333, 0.5, 0.4311], ["Ga", 0.5, 0.8333, 0.4311], ["Ga", 0.5, 0.3333, 0.4311], ["Ga", 0.6667, 0.6667, 0.4311], ["Ga", 0.8333, 1.0, 0.4311], ["Ga", 0.6667, 0.1667, 0.4311], ["Ga", 0.8333, 0.5, 0.4311], ["Ga", 0.0, 0.8333, 0.4311], ["Ga", 1.0, 0.3333, 0.4311], ["N", 0.0, 0.5, 0.4175], ["N", 0.1667, 0.8333, 0.4175], ["N", 0.0, 0.0, 0.4175], ["N", 0.1667, 0.3333, 0.4175], ["N", 0.3333, 0.6667, 0.4175], ["N", 0.3333, 0.1667, 0.4175], ["N", 0.5, 0.5, 0.4175], ["N", 0.6667, 0.8333, 0.4175], ["N", 0.5, 0.0, 0.4175], ["N", 0.6667, 0.3333, 0.4175], ["N", 0.8333, 0.6667, 0.4175], ["N", 0.8333, 0.1667, 0.4175], ["Ga", 0.0, 0.5, 0.3759], ["Ga", 0.1667, 0.8333, 0.3759], ["Ga", 0.0, 0.0, 0.3759], ["Ga", 0.1667, 0.3333, 0.3759], ["Ga", 0.3333, 0.6667, 0.3759], ["Ga", 0.3333, 0.1667, 0.3759], ["Ga", 0.5, 0.5, 0.3759], ["Ga", 0.6667, 0.8333, 0.3759], ["Ga", 0.5, 0.0, 0.3759], ["Ga", 0.6667, 0.3333, 0.3759], ["Ga", 0.8333, 0.6667, 0.3759], ["Ga", 0.8333, 0.1667, 0.3759], ["N", 0.1667, 0.6667, 0.3622], ["N", 0.3333, 1.0, 0.3622], ["N", 0.1667, 0.1667, 0.3622], ["N", 0.3333, 0.5, 0.3622], ["N", 0.5, 0.8333, 0.3622], ["N", 0.5, 0.3333, 0.3622], ["N", 0.6667, 0.6667, 0.3622], ["N", 0.8333, 1.0, 0.3622], ["N", 0.6667, 0.1667, 0.3622], ["N", 0.8333, 0.5, 0.3622], ["N", 0.0, 0.8333, 0.3622], ["N", 1.0, 0.3333, 0.3622], ["H", 0.3333, 1.0, 0.3405], ["H", 0.1667, 0.1667, 0.3405], ["H", 0.3333, 0.5, 0.3405], ["H", 0.5, 0.8333, 0.3405], ["H", 0.6667, 0.6667, 0.3405], ["H", 0.6667, 0.1667, 0.3405], ["H", 0.8333, 0.5, 0.3405], ["H", 0.0, 0.8333, 0.3405], ["H", 1.0, 0.3333, 0.3405], ["Ga", 0.0063, 0.4989, 0.001], ["Ga", 0.1717, 0.8324, 0.9997], ["Ga", 0.0073, 0.9978, 0.9981], ["Ga", 0.1702, 0.332, 0.0007], ["Ga", 0.3393, 0.6667, 0.0002], ["Ga", 0.3398, 0.1687, 0.0011], ["Ga", 0.5064, 0.502, 0.9996], ["Ga", 0.671, 0.8345, 0.9998], ["Ga", 0.503, 0.9988, 1.0], ["Ga", 0.6715, 0.3316, 0.0013], ["Ga", 0.8397, 0.6632, 0.0012], ["Ga", 0.8355, 0.1649, 0.0007], ["N", 0.1729, 0.667, 0.0138], ["N", 0.3373, 0.9998, 0.0135], ["N", 0.1703, 0.1652, 0.0135], ["N", 0.3379, 0.4994, 0.0133], ["N", 0.5037, 0.8329, 0.0137], ["N", 0.5065, 0.3364, 0.0138], ["N", 0.6723, 0.6675, 0.0132], ["N", 0.84, 0.9991, 0.0128], ["N", 0.669, 0.1643, 0.0141], ["N", 0.838, 0.4965, 0.0145], ["N", 0.0052, 0.833, 0.0131], ["N", 0.0032, 0.3311, 0.0139], ["Ga", 0.1677, 0.6671, 0.0553], ["Ga", 0.3339, 0.9998, 0.0551], ["Ga", 0.1666, 0.166, 0.0551], ["Ga", 0.3341, 0.5001, 0.0552], ["Ga", 0.5005, 0.8334, 0.0553], ["Ga", 0.5009, 0.334, 0.0554], ["Ga", 0.6673, 0.6668, 0.055], ["Ga", 0.8345, 0.9996, 0.0548], ["Ga", 0.6669, 0.1661, 0.0555], ["Ga", 0.8339, 0.4994, 0.0557], ["Ga", 0.0011, 0.834, 0.055], ["Ga", 0.0004, 0.3331, 0.0554], ["N", 0.0, 0.5, 0.0689], ["N", 0.1667, 0.8333, 0.0689], ["N", 0.0, 0.0, 0.0689], ["N", 0.1667, 0.3333, 0.0689], ["N", 0.3333, 0.6667, 0.0689], ["N", 0.3333, 0.1667, 0.0689], ["N", 0.5, 0.5, 0.0689], ["N", 0.6667, 0.8333, 0.0689], ["N", 0.5, 0.0, 0.0689], ["N", 0.6667, 0.3333, 0.0689], ["N", 0.8333, 0.6667, 0.0689], ["N", 0.8333, 0.1667, 0.0689], ["Ga", 0.0, 0.5, 0.1105], ["Ga", 0.1667, 0.8333, 0.1105], ["Ga", 0.0, 0.0, 0.1105], ["Ga", 0.1667, 0.3333, 0.1105], ["Ga", 0.3333, 0.6667, 0.1105], ["Ga", 0.3333, 0.1667, 0.1105], ["Ga", 0.5, 0.5, 0.1105], ["Ga", 0.6667, 0.8333, 0.1105], ["Ga", 0.5, 0.0, 0.1105], ["Ga", 0.6667, 0.3333, 0.1105], ["Ga", 0.8333, 0.6667, 0.1105], ["Ga", 0.8333, 0.1667, 0.1105], ["N", 0.1667, 0.6667, 0.1241], ["N", 0.3333, 1.0, 0.1241], ["N", 0.1667, 0.1667, 0.1241], ["N", 0.3333, 0.5, 0.1241], ["N", 0.5, 0.8333, 0.1241], ["N", 0.5, 0.3333, 0.1241], ["N", 0.6667, 0.6667, 0.1241], ["N", 0.8333, 1.0, 0.1241], ["N", 0.6667, 0.1667, 0.1241], ["N", 0.8333, 0.5, 0.1241], ["N", 0.0, 0.8333, 0.1241], ["N", 1.0, 0.3333, 0.1241], ["Ga", 0.1667, 0.6667, 0.1657], ["Ga", 0.3333, 1.0, 0.1657], ["Ga", 0.1667, 0.1667, 0.1657], ["Ga", 0.3333, 0.5, 0.1657], ["Ga", 0.5, 0.8333, 0.1657], ["Ga", 0.5, 0.3333, 0.1657], ["Ga", 0.6667, 0.6667, 0.1657], ["Ga", 0.8333, 1.0, 0.1657], ["Ga", 0.6667, 0.1667, 0.1657], ["Ga", 0.8333, 0.5, 0.1657], ["Ga", 0.0, 0.8333, 0.1657], ["Ga", 1.0, 0.3333, 0.1657], ["N", 0.0, 0.5, 0.1794], ["N", 0.1667, 0.8333, 0.1794], ["N", 0.0, 0.0, 0.1794], ["N", 0.1667, 0.3333, 0.1794], ["N", 0.3333, 0.6667, 0.1794], ["N", 0.3333, 0.1667, 0.1794], ["N", 0.5, 0.5, 0.1794], ["N", 0.6667, 0.8333, 0.1794], ["N", 0.5, 0.0, 0.1794], ["N", 0.6667, 0.3333, 0.1794], ["N", 0.8333, 0.6667, 0.1794], ["N", 0.8333, 0.1667, 0.1794], ["Ga", 0.0, 0.5, 0.221], ["Ga", 0.1667, 0.8333, 0.221], ["Ga", 0.0, 0.0, 0.221], ["Ga", 0.1667, 0.3333, 0.221], ["Ga", 0.3333, 0.6667, 0.221], ["Ga", 0.3333, 0.1667, 0.221], ["Ga", 0.5, 0.5, 0.221], ["Ga", 0.6667, 0.8333, 0.221], ["Ga", 0.5, 0.0, 0.221], ["Ga", 0.6667, 0.3333, 0.221], ["Ga", 0.8333, 0.6667, 0.221], ["Ga", 0.8333, 0.1667, 0.221], ["N", 0.1667, 0.6667, 0.2346], ["N", 0.3333, 1.0, 0.2346], ["N", 0.1667, 0.1667, 0.2346], ["N", 0.3333, 0.5, 0.2346], ["N", 0.5, 0.8333, 0.2346], ["N", 0.5, 0.3333, 0.2346], ["N", 0.6667, 0.6667, 0.2346], ["N", 0.8333, 1.0, 0.2346], ["N", 0.6667, 0.1667, 0.2346], ["N", 0.8333, 0.5, 0.2346], ["N", 0.0, 0.8333, 0.2346], ["N", 1.0, 0.3333, 0.2346], ["H", 0.3333, 1.0, 0.2563], ["H", 0.1667, 0.1667, 0.2563], ["H", 0.3333, 0.5, 0.2563], ["H", 0.5, 0.8333, 0.2563], ["H", 0.6667, 0.6667, 0.2563], ["H", 0.6667, 0.1667, 0.2563], ["H", 0.8333, 0.5, 0.2563], ["H", 0.0, 0.8333, 0.2563], ["H", 1.0, 0.3333, 0.2563], ["O", 0.5043, 0.168, 0.9112], ["O", 0.5048, 0.5009, 0.9594], ["O", 0.4028, 0.0113, 0.7364], ["Sc", 0.3731, 0.8337, 0.8202], ["Pr", 0.183, 0.8651, 0.7546], ["Sc", 0.2305, 0.0173, 0.8335], ["O", 0.508, 0.3492, 0.7315], ["O", 0.6609, 0.9941, 0.6838], ["Sc", 0.6959, 0.3967, 0.7168], ["O", 0.0039, 0.5011, 0.6352], ["O", 0.1951, 0.0863, 0.8799], ["O", 0.9942, 0.3226, 0.8583], ["Pr", 0.5154, 0.5224, 0.8268], ["Pr", 0.9879, 0.7159, 0.865], ["O", 0.6701, 0.7454, 0.8333], ["O", 0.3272, 0.9395, 0.855], ["O", 0.666, 0.3259, 0.6354], ["Sc", 0.1615, 0.4511, 0.8329], ["Sc", 0.4891, 0.006, 0.8813], ["O", 0.519, 0.9988, 0.9604], ["O", 0.1388, 0.6402, 0.7431], ["O", 0.9692, 0.1367, 0.9022], ["O", 0.65, 0.0031, 0.9072], ["O", 0.4907, 0.6893, 0.7422], ["Sc", 0.4983, 0.3329, 0.6588], ["O", 0.9981, 0.1584, 0.6825], ["O", 0.2003, 0.5225, 0.9115], ["Pr", 0.2466, 0.0183, 0.9302], ["Pr", 0.007, 0.1145, 0.7327], ["Sc", 0.0089, 0.4664, 0.7195], ["O", 0.4947, 0.4957, 0.6356], ["O", 0.0009, 0.0155, 0.6361], ["O", 0.5147, 0.1851, 0.6843], ["Sc", 0.6744, 0.3509, 0.8797], ["O", 0.4903, 0.8315, 0.8575], ["O", 0.8344, 0.1636, 0.961], ["Sc", 0.017, 0.4652, 0.8874], ["Sc", 0.328, 0.9908, 0.6614], ["Sc", 0.9993, 0.3282, 0.6592], ["O", 0.4993, 0.6616, 0.6796], ["O", 0.8276, 0.3201, 0.9091], ["O", 0.3443, 0.8217, 0.9103], ["Sc", 0.2812, 0.2697, 0.7863], ["Sc", 0.3658, 0.1572, 0.7194], ["Pr", 0.7317, 0.7096, 0.932], ["O", 0.7882, 0.0051, 0.7562], ["O", 0.2462, 0.8989, 0.8018], ["O", 0.9849, 0.6328, 0.6877], ["O", 0.6771, 0.3244, 0.9609], ["O", 0.8126, 0.824, 0.6838], ["O", 0.3369, 0.831, 0.6816], ["O", 0.3609, 0.1803, 0.962], ["O", 0.8293, 0.1614, 0.6367], ["Sc", 0.6632, 0.8268, 0.8712], ["Sc", 0.6684, 0.1638, 0.6625], ["O", 0.688, 0.4803, 0.9147], ["O", 0.3224, 0.4708, 0.8572], ["Sc", 0.8952, 0.7389, 0.7087], ["O", 0.3457, 0.664, 0.9596], ["O", 0.0935, 0.3559, 0.736], ["O", 0.8129, 0.0123, 0.8536], ["O", 0.1816, 0.8326, 0.6368], ["Sc", 0.1645, 0.6713, 0.6628], ["Sc", 0.1758, 0.6694, 0.9391], ["O", 0.4489, 0.463, 0.7793], ["Sc", 0.8361, 0.9904, 0.661], ["Sc", 0.8204, 0.1651, 0.8785], ["Sc", 0.6658, 0.6647, 0.659], ["Sc", 0.3291, 0.4957, 0.6634], ["O", 0.1667, 0.3295, 0.9608], ["O", 0.1861, 0.8337, 0.9603], ["O", 0.0121, 0.6302, 0.9112], ["O", 0.5038, 0.0028, 0.6371], ["O", 0.1521, 0.4935, 0.6816], ["Sc", 0.3379, 0.6674, 0.8821], ["Sc", 0.9857, 0.012, 0.8719], ["Sc", 0.497, 0.8267, 0.6609], ["O", 0.8487, 0.8211, 0.8879], ["O", 0.8372, 0.3381, 0.6807], ["O", 0.1567, 0.6135, 0.86], ["Sc", 0.3233, 0.4761, 0.9383], ["O", 0.3551, 0.3409, 0.9144], ["O", 0.3282, 0.6611, 0.6369], ["O", 0.5362, 0.9076, 0.7925], ["O", 0.7453, 0.5954, 0.7334], ["O", 0.0234, 0.9154, 0.838], ["O", 0.1586, 0.3434, 0.7976], ["O", 0.2163, 0.043, 0.6884], ["O", 0.5293, 0.3839, 0.8614], ["Sc", 0.1668, 0.157, 0.6613], ["O", 0.0253, 0.0089, 0.9579], ["O", 0.8536, 0.4939, 0.8617], ["O", 0.3364, 0.3296, 0.6806], ["O", 0.8148, 0.6494, 0.6342], ["O", 0.2891, 0.6311, 0.8098], ["Pr", 0.7447, 0.9499, 0.8037], ["O", 0.0009, 0.8838, 0.7356], ["Sc", 0.8524, 0.4906, 0.9396], ["Sc", 0.5114, 0.839, 0.9369], ["Pr", 0.2619, 0.5462, 0.7631], ["Sc", 0.6729, 0.1582, 0.938], ["O", 0.1663, 0.3313, 0.6366], ["Sc", 0.553, 0.5452, 0.7416], ["Sc", 0.9971, 0.1619, 0.943], ["O", 0.2254, 0.1432, 0.7525], ["O", 0.6746, 0.497, 0.6794], ["O", 0.0185, 0.5119, 0.9619], ["O", 0.8422, 0.6411, 0.9624], ["O", 0.6682, 0.8334, 0.6357], ["O", 0.5242, 0.6989, 0.905], ["Pr", 0.5668, 0.9249, 0.7357], ["Sc", 0.8388, 0.5054, 0.6561], ["O", 0.6597, 0.8287, 0.9605], ["Sc", 0.5142, 0.3396, 0.9377], ["Sc", 0.33, 0.2956, 0.8734], ["O", 0.3338, 0.1606, 0.6359], ["O", 0.3121, 0.222, 0.825], ["O", 0.8295, 0.3772, 0.7379], ["O", 0.6516, 0.1691, 0.8623]]}, "structure_after_r2scan": {"lattice_angstrom": [[9.567, 5.524, 0.0], [-9.567, 5.524, 0.0], [0.0, 0.0, 47.01]], "sites_fractional": [["Ga", 0.9991, 0.4997, 0.596], ["Ga", 0.1647, 0.832, 0.598], ["Ga", 0.9974, 0.9989, 0.5973], ["Ga", 0.1644, 0.3313, 0.5971], ["Ga", 0.3293, 0.6647, 0.5976], ["Ga", 0.3306, 0.1639, 0.5963], ["Ga", 0.4968, 0.4991, 0.5961], ["Ga", 0.6639, 0.8324, 0.5962], ["Ga", 0.4976, 0.9995, 0.5977], ["Ga", 0.6648, 0.3311, 0.5962], ["Ga", 0.8307, 0.6658, 0.596], ["Ga", 0.8298, 0.1639, 0.5972], ["N", 0.165, 0.6664, 0.5832], ["N", 0.3316, 0.9981, 0.5834], ["N", 0.165, 0.1657, 0.5832], ["N", 0.3298, 0.4989, 0.5833], ["N", 0.4963, 0.8323, 0.5838], ["N", 0.498, 0.332, 0.5832], ["N", 0.6633, 0.666, 0.5827], ["N", 0.8308, 0.9989, 0.5832], ["N", 0.6642, 0.1641, 0.5833], ["N", 0.8315, 0.4981, 0.5828], ["N", 0.9992, 0.8331, 0.5837], ["N", 0.9973, 0.3308, 0.5836], ["Ga", 0.1668, 0.6671, 0.5418], ["Ga", 0.3332, 0.9995, 0.5419], ["Ga", 0.1664, 0.1666, 0.5418], ["Ga", 0.3327, 0.5, 0.5418], ["Ga", 0.4993, 0.8333, 0.542], ["Ga", 0.4998, 0.3332, 0.5417], ["Ga", 0.6663, 0.6667, 0.5415], ["Ga", 0.8332, 0.0001, 0.5418], ["Ga", 0.6663, 0.166, 0.5418], ["Ga", 0.8332, 0.4997, 0.5415], ["Ga", 0.0005, 0.8337, 0.542], ["Ga", 0.9996, 0.3328, 0.5419], ["N", 0.0, 0.5, 0.528], ["N", 0.1667, 0.8333, 0.528], ["N", 0.0, 0.0, 0.528], ["N", 0.1667, 0.3333, 0.528], ["N", 0.3333, 0.6667, 0.528], ["N", 0.3333, 0.1667, 0.528], ["N", 0.5, 0.5, 0.528], ["N", 0.6667, 0.8333, 0.528], ["N", 0.5, 0.0, 0.528], ["N", 0.6667, 0.3333, 0.528], ["N", 0.8333, 0.6667, 0.528], ["N", 0.8333, 0.1667, 0.528], ["Ga", 0.0, 0.5, 0.4863], ["Ga", 0.1667, 0.8333, 0.4863], ["Ga", 0.0, 0.0, 0.4863], ["Ga", 0.1667, 0.3333, 0.4863], ["Ga", 0.3333, 0.6667, 0.4863], ["Ga", 0.3333, 0.1667, 0.4863], ["Ga", 0.5, 0.5, 0.4863], ["Ga", 0.6667, 0.8333, 0.4863], ["Ga", 0.5, 0.0, 0.4863], ["Ga", 0.6667, 0.3333, 0.4863], ["Ga", 0.8333, 0.6667, 0.4863], ["Ga", 0.8333, 0.1667, 0.4863], ["N", 0.1667, 0.6667, 0.4727], ["N", 0.3333, 1.0, 0.4727], ["N", 0.1667, 0.1667, 0.4727], ["N", 0.3333, 0.5, 0.4727], ["N", 0.5, 0.8333, 0.4727], ["N", 0.5, 0.3333, 0.4727], ["N", 0.6667, 0.6667, 0.4727], ["N", 0.8333, 1.0, 0.4727], ["N", 0.6667, 0.1667, 0.4727], ["N", 0.8333, 0.5, 0.4727], ["N", 0.0, 0.8333, 0.4727], ["N", 1.0, 0.3333, 0.4727], ["Ga", 0.1667, 0.6667, 0.4311], ["Ga", 0.3333, 1.0, 0.4311], ["Ga", 0.1667, 0.1667, 0.4311], ["Ga", 0.3333, 0.5, 0.4311], ["Ga", 0.5, 0.8333, 0.4311], ["Ga", 0.5, 0.3333, 0.4311], ["Ga", 0.6667, 0.6667, 0.4311], ["Ga", 0.8333, 1.0, 0.4311], ["Ga", 0.6667, 0.1667, 0.4311], ["Ga", 0.8333, 0.5, 0.4311], ["Ga", 0.0, 0.8333, 0.4311], ["Ga", 1.0, 0.3333, 0.4311], ["N", 0.0, 0.5, 0.4175], ["N", 0.1667, 0.8333, 0.4175], ["N", 0.0, 0.0, 0.4175], ["N", 0.1667, 0.3333, 0.4175], ["N", 0.3333, 0.6667, 0.4175], ["N", 0.3333, 0.1667, 0.4175], ["N", 0.5, 0.5, 0.4175], ["N", 0.6667, 0.8333, 0.4175], ["N", 0.5, 0.0, 0.4175], ["N", 0.6667, 0.3333, 0.4175], ["N", 0.8333, 0.6667, 0.4175], ["N", 0.8333, 0.1667, 0.4175], ["Ga", 0.0, 0.5, 0.3759], ["Ga", 0.1667, 0.8333, 0.3759], ["Ga", 0.0, 0.0, 0.3759], ["Ga", 0.1667, 0.3333, 0.3759], ["Ga", 0.3333, 0.6667, 0.3759], ["Ga", 0.3333, 0.1667, 0.3759], ["Ga", 0.5, 0.5, 0.3759], ["Ga", 0.6667, 0.8333, 0.3759], ["Ga", 0.5, 0.0, 0.3759], ["Ga", 0.6667, 0.3333, 0.3759], ["Ga", 0.8333, 0.6667, 0.3759], ["Ga", 0.8333, 0.1667, 0.3759], ["N", 0.1667, 0.6667, 0.3622], ["N", 0.3333, 1.0, 0.3622], ["N", 0.1667, 0.1667, 0.3622], ["N", 0.3333, 0.5, 0.3622], ["N", 0.5, 0.8333, 0.3622], ["N", 0.5, 0.3333, 0.3622], ["N", 0.6667, 0.6667, 0.3622], ["N", 0.8333, 1.0, 0.3622], ["N", 0.6667, 0.1667, 0.3622], ["N", 0.8333, 0.5, 0.3622], ["N", 0.0, 0.8333, 0.3622], ["N", 1.0, 0.3333, 0.3622], ["H", 0.3333, 1.0, 0.3405], ["H", 0.1667, 0.1667, 0.3405], ["H", 0.3333, 0.5, 0.3405], ["H", 0.5, 0.8333, 0.3405], ["H", 0.6667, 0.6667, 0.3405], ["H", 0.6667, 0.1667, 0.3405], ["H", 0.8333, 0.5, 0.3405], ["H", 0.0, 0.8333, 0.3405], ["H", 1.0, 0.3333, 0.3405], ["Ga", 0.0039, 0.5009, 0.0006], ["Ga", 0.1699, 0.8352, 0.9995], ["Ga", 0.0055, 0.0005, 0.9977], ["Ga", 0.1675, 0.3332, 0.0007], ["Ga", 0.337, 0.6686, 0.0], ["Ga", 0.3371, 0.1698, 0.0011], ["Ga", 0.5037, 0.5034, 0.9993], ["Ga", 0.6686, 0.8353, 0.9991], ["Ga", 0.5011, 0.0003, 0.0001], ["Ga", 0.6688, 0.3335, 0.0011], ["Ga", 0.8367, 0.6658, 0.0005], ["Ga", 0.8327, 0.1669, 0.0006], ["N", 0.1709, 0.6691, 0.0136], ["N", 0.3357, 0.0015, 0.0137], ["N", 0.1682, 0.1669, 0.0136], ["N", 0.3356, 0.5009, 0.0132], ["N", 0.5023, 0.8343, 0.0137], ["N", 0.5042, 0.3379, 0.0138], ["N", 0.6696, 0.6689, 0.0132], ["N", 0.8379, 0.0007, 0.0125], ["N", 0.6671, 0.1665, 0.0141], ["N", 0.836, 0.4991, 0.0142], ["N", 0.003, 0.8351, 0.0129], ["N", 0.0009, 0.3331, 0.0139], ["Ga", 0.1675, 0.6673, 0.0551], ["Ga", 0.3337, 0.9999, 0.0551], ["Ga", 0.1663, 0.1662, 0.055], ["Ga", 0.3338, 0.5002, 0.055], ["Ga", 0.5004, 0.8335, 0.0551], ["Ga", 0.5007, 0.3344, 0.0552], ["Ga", 0.6669, 0.667, 0.0548], ["Ga", 0.8343, 0.9998, 0.0545], ["Ga", 0.6666, 0.1665, 0.0554], ["Ga", 0.8337, 0.4999, 0.0554], ["Ga", 0.0006, 0.8342, 0.0547], ["Ga", 0.0, 0.3334, 0.0553], ["N", 0.0, 0.5, 0.0689], ["N", 0.1667, 0.8333, 0.0689], ["N", 0.0, 0.0, 0.0689], ["N", 0.1667, 0.3333, 0.0689], ["N", 0.3333, 0.6667, 0.0689], ["N", 0.3333, 0.1667, 0.0689], ["N", 0.5, 0.5, 0.0689], ["N", 0.6667, 0.8333, 0.0689], ["N", 0.5, 0.0, 0.0689], ["N", 0.6667, 0.3333, 0.0689], ["N", 0.8333, 0.6667, 0.0689], ["N", 0.8333, 0.1667, 0.0689], ["Ga", 0.0, 0.5, 0.1105], ["Ga", 0.1667, 0.8333, 0.1105], ["Ga", 0.0, 0.0, 0.1105], ["Ga", 0.1667, 0.3333, 0.1105], ["Ga", 0.3333, 0.6667, 0.1105], ["Ga", 0.3333, 0.1667, 0.1105], ["Ga", 0.5, 0.5, 0.1105], ["Ga", 0.6667, 0.8333, 0.1105], ["Ga", 0.5, 0.0, 0.1105], ["Ga", 0.6667, 0.3333, 0.1105], ["Ga", 0.8333, 0.6667, 0.1105], ["Ga", 0.8333, 0.1667, 0.1105], ["N", 0.1667, 0.6667, 0.1241], ["N", 0.3333, 1.0, 0.1241], ["N", 0.1667, 0.1667, 0.1241], ["N", 0.3333, 0.5, 0.1241], ["N", 0.5, 0.8333, 0.1241], ["N", 0.5, 0.3333, 0.1241], ["N", 0.6667, 0.6667, 0.1241], ["N", 0.8333, 1.0, 0.1241], ["N", 0.6667, 0.1667, 0.1241], ["N", 0.8333, 0.5, 0.1241], ["N", 0.0, 0.8333, 0.1241], ["N", 1.0, 0.3333, 0.1241], ["Ga", 0.1667, 0.6667, 0.1657], ["Ga", 0.3333, 1.0, 0.1657], ["Ga", 0.1667, 0.1667, 0.1657], ["Ga", 0.3333, 0.5, 0.1657], ["Ga", 0.5, 0.8333, 0.1657], ["Ga", 0.5, 0.3333, 0.1657], ["Ga", 0.6667, 0.6667, 0.1657], ["Ga", 0.8333, 1.0, 0.1657], ["Ga", 0.6667, 0.1667, 0.1657], ["Ga", 0.8333, 0.5, 0.1657], ["Ga", 0.0, 0.8333, 0.1657], ["Ga", 1.0, 0.3333, 0.1657], ["N", 0.0, 0.5, 0.1794], ["N", 0.1667, 0.8333, 0.1794], ["N", 0.0, 0.0, 0.1794], ["N", 0.1667, 0.3333, 0.1794], ["N", 0.3333, 0.6667, 0.1794], ["N", 0.3333, 0.1667, 0.1794], ["N", 0.5, 0.5, 0.1794], ["N", 0.6667, 0.8333, 0.1794], ["N", 0.5, 0.0, 0.1794], ["N", 0.6667, 0.3333, 0.1794], ["N", 0.8333, 0.6667, 0.1794], ["N", 0.8333, 0.1667, 0.1794], ["Ga", 0.0, 0.5, 0.221], ["Ga", 0.1667, 0.8333, 0.221], ["Ga", 0.0, 0.0, 0.221], ["Ga", 0.1667, 0.3333, 0.221], ["Ga", 0.3333, 0.6667, 0.221], ["Ga", 0.3333, 0.1667, 0.221], ["Ga", 0.5, 0.5, 0.221], ["Ga", 0.6667, 0.8333, 0.221], ["Ga", 0.5, 0.0, 0.221], ["Ga", 0.6667, 0.3333, 0.221], ["Ga", 0.8333, 0.6667, 0.221], ["Ga", 0.8333, 0.1667, 0.221], ["N", 0.1667, 0.6667, 0.2346], ["N", 0.3333, 1.0, 0.2346], ["N", 0.1667, 0.1667, 0.2346], ["N", 0.3333, 0.5, 0.2346], ["N", 0.5, 0.8333, 0.2346], ["N", 0.5, 0.3333, 0.2346], ["N", 0.6667, 0.6667, 0.2346], ["N", 0.8333, 1.0, 0.2346], ["N", 0.6667, 0.1667, 0.2346], ["N", 0.8333, 0.5, 0.2346], ["N", 0.0, 0.8333, 0.2346], ["N", 1.0, 0.3333, 0.2346], ["H", 0.3333, 1.0, 0.2563], ["H", 0.1667, 0.1667, 0.2563], ["H", 0.3333, 0.5, 0.2563], ["H", 0.5, 0.8333, 0.2563], ["H", 0.6667, 0.6667, 0.2563], ["H", 0.6667, 0.1667, 0.2563], ["H", 0.8333, 0.5, 0.2563], ["H", 0.0, 0.8333, 0.2563], ["H", 1.0, 0.3333, 0.2563], ["O", 0.4894, 0.1664, 0.9121], ["O", 0.4972, 0.5022, 0.9594], ["O", 0.3809, 0.016, 0.7367], ["Sc", 0.3421, 0.8324, 0.8208], ["Pr", 0.1651, 0.8703, 0.7562], ["Sc", 0.2194, 0.0309, 0.8349], ["O", 0.4835, 0.3515, 0.7324], ["O", 0.6527, 0.9932, 0.6846], ["Sc", 0.6702, 0.3997, 0.7176], ["O", 0.9988, 0.5007, 0.6357], ["O", 0.1821, 0.0978, 0.88], ["O", 0.9841, 0.3262, 0.8589], ["Pr", 0.5048, 0.513, 0.8245], ["Pr", 0.9997, 0.7271, 0.865], ["O", 0.6453, 0.7431, 0.8309], ["O", 0.2977, 0.935, 0.8576], ["O", 0.6602, 0.3237, 0.6358], ["Sc", 0.1443, 0.457, 0.832], ["Sc", 0.4735, 0.0061, 0.8815], ["O", 0.5167, 0.001, 0.9609], ["O", 0.1182, 0.6479, 0.7429], ["O", 0.9504, 0.1351, 0.9024], ["O", 0.6374, 0.0087, 0.9074], ["O", 0.4587, 0.6921, 0.7416], ["Sc", 0.4914, 0.3309, 0.6583], ["O", 0.9904, 0.1559, 0.6828], ["O", 0.1916, 0.5242, 0.9116], ["Pr", 0.2334, 0.0239, 0.9299], ["Pr", 0.9814, 0.1127, 0.7329], ["Sc", 0.9892, 0.4707, 0.7192], ["O", 0.4883, 0.4943, 0.6356], ["O", 0.9939, 0.0151, 0.6359], ["O", 0.5086, 0.1888, 0.6852], ["Sc", 0.6674, 0.3578, 0.879], ["O", 0.4749, 0.8366, 0.8569], ["O", 0.8282, 0.168, 0.961], ["Sc", 0.0051, 0.4685, 0.8876], ["Sc", 0.3226, 0.9897, 0.662], ["Sc", 0.9939, 0.3275, 0.6601], ["O", 0.4936, 0.6566, 0.6804], ["O", 0.8166, 0.3235, 0.909], ["O", 0.3376, 0.8229, 0.9107], ["Sc", 0.2617, 0.2745, 0.7849], ["Sc", 0.3442, 0.1602, 0.719], ["Pr", 0.7143, 0.7025, 0.9297], ["O", 0.7635, 0.0074, 0.7568], ["O", 0.2279, 0.9118, 0.8033], ["O", 0.9759, 0.6315, 0.6877], ["O", 0.6702, 0.3281, 0.9611], ["O", 0.8063, 0.8229, 0.6832], ["O", 0.3336, 0.8309, 0.6823], ["O", 0.3536, 0.1831, 0.9624], ["O", 0.8233, 0.1611, 0.6371], ["Sc", 0.6489, 0.8237, 0.8691], ["Sc", 0.6627, 0.1639, 0.6634], ["O", 0.677, 0.4793, 0.9148], ["O", 0.3183, 0.4856, 0.8549], ["Sc", 0.8828, 0.7377, 0.7093], ["O", 0.3398, 0.6676, 0.9598], ["O", 0.0671, 0.3559, 0.7367], ["O", 0.7968, 0.0124, 0.8529], ["O", 0.1792, 0.832, 0.637], ["Sc", 0.1583, 0.6708, 0.6635], ["Sc", 0.171, 0.676, 0.9388], ["O", 0.4238, 0.4704, 0.7777], ["Sc", 0.8295, 0.9891, 0.6609], ["Sc", 0.8067, 0.1671, 0.8781], ["Sc", 0.6601, 0.663, 0.6588], ["Sc", 0.322, 0.494, 0.6633], ["O", 0.1594, 0.333, 0.9611], ["O", 0.1823, 0.8404, 0.9603], ["O", 0.0057, 0.6377, 0.9116], ["O", 0.4995, 0.0023, 0.6377], ["O", 0.1477, 0.4943, 0.6817], ["Sc", 0.3296, 0.6674, 0.8818], ["Sc", 0.9684, 0.0113, 0.8717], ["Sc", 0.4917, 0.8248, 0.6615], ["O", 0.8336, 0.8204, 0.8875], ["O", 0.8338, 0.3374, 0.6813], ["O", 0.1482, 0.6199, 0.861], ["Sc", 0.3149, 0.4799, 0.9385], ["O", 0.3468, 0.3472, 0.9142], ["O", 0.325, 0.6612, 0.6372], ["O", 0.4961, 0.9043, 0.7914], ["O", 0.7165, 0.602, 0.7325], ["O", 0.0139, 0.9196, 0.8393], ["O", 0.1422, 0.3485, 0.7977], ["O", 0.2053, 0.0387, 0.6875], ["O", 0.5167, 0.385, 0.8618], ["Sc", 0.1588, 0.1544, 0.661], ["O", 0.026, 0.0183, 0.9577], ["O", 0.8483, 0.5003, 0.8623], ["O", 0.3291, 0.3267, 0.6807], ["O", 0.809, 0.6465, 0.6343], ["O", 0.2379, 0.6342, 0.808], ["Pr", 0.7056, 0.9492, 0.8036], ["O", 0.9817, 0.8827, 0.7364], ["Sc", 0.845, 0.4968, 0.9397], ["Sc", 0.5068, 0.8436, 0.9366], ["Pr", 0.2369, 0.5485, 0.7632], ["Sc", 0.6645, 0.1617, 0.9378], ["O", 0.1602, 0.3302, 0.6367], ["Sc", 0.5235, 0.5509, 0.7384], ["Sc", 0.9892, 0.1665, 0.9426], ["O", 0.2005, 0.1455, 0.7515], ["O", 0.6666, 0.4952, 0.6792], ["O", 0.0119, 0.517, 0.9618], ["O", 0.8334, 0.6471, 0.9619], ["O", 0.6612, 0.8317, 0.6359], ["O", 0.5156, 0.7019, 0.9044], ["Pr", 0.5388, 0.9258, 0.735], ["Sc", 0.8328, 0.5035, 0.6567], ["O", 0.6548, 0.8286, 0.96], ["Sc", 0.503, 0.3384, 0.9373], ["Sc", 0.3178, 0.3073, 0.873], ["O", 0.3283, 0.159, 0.636], ["O", 0.3027, 0.2357, 0.8241], ["O", 0.8124, 0.3954, 0.7385], ["O", 0.6367, 0.1708, 0.8624]]}, "definitions": "The barrier for holes is the channel's valence edge less the insulator's, and that for electrons is the insulator's conduction edge less the channel's. By our own rule, the glass's valence edge passes over one filled level for every 20 anions, which in oxides usually puts it 0.2 to 0.7 eV under the highest, and with nitrogen can put it further. Its conduction edge passes over up to as many empty levels that are spread over fewer than ten atoms.", "run_times": ["r²SCAN and HSE06 on the channel's crystal in our DFT code (4 atoms): 11 s on 16 vCPUs (Intel Xeon).", "melt, quench and vibrations of the glass with PET-MAD, 6 runs (100 atoms): 1,123 to 3,003 s each on 4 vCPUs (AMD EPYC, Intel Xeon).", "r²SCAN relaxation of the glass in our DFT code, 6 runs (100 atoms): 107 to 487 s each on 16 vCPUs (AMD EPYC, Intel Xeon).", "levels of the glass in our DFT code, once with HSE06 and twice with dielectric-dependent PBE0, 6 runs (100 atoms): 271 to 614 s each on 16 vCPUs (AMD EPYC, Intel Xeon).", "melt and quench of the insulator on the channel with PET-MAD, 10 runs (287 atoms): 831 to 2,066 s each on 16 vCPUs (AMD EPYC).", "r²SCAN relaxation of the stack in our DFT code, 10 runs (377 atoms): 395 to 1,135 s each on 16 vCPUs (AMD EPYC, Intel Xeon)."]}